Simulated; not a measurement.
{"material": "amorphous SiO₂/largely crystalline HfO₂ with an oxide layer of 75% Ga and 25% Pr", "family": "dipole layers between amorphous silica and largely crystalline hafnia", "design": {"dopant": "Ga", "codopant": "Pr", "share": 25}, "added_cations_1e14_per_cm2": {"Ga": 5.44, "Pr": 1.81}, "method": "Learned potentials made this structure. NEP89 quenched the two films, and PET-MAD relaxed them, and then, with every mass set to 25 u, melted the middle of the stack at 5000 K, held it at 3200 K for 4.5 ps, cooled it to 1400 K in 9 ps and then to 100 K, and relaxed it. r²SCAN in our DFT code at 500 eV (PAW, Γ point, dipole correction) then relaxed it for up to 12 steps, towards 0.12 eV/Å. Atoms tagged 0 stayed where the potentials put them, and those tagged 2 moved as one body. The undoped stacks' and crystalline oxides' values were calculated beforehand in our DFT code, with the same PAW files. A threshold shift is the vacuum step of a blank, which is the same stack with a layer of HfO₂, less this stack's. The learned potential is poor for open 4f shells, so it melted La in place of Pr, and only the DFT relaxation tells the two apart. There Pr is trivalent, with its 4f electrons held in the core, so their levels are left out of the gap.", "check_against_measurements": "This method missed its check: for six elements, differences between mean shifts were 0.32 V off, where 0.25 was allowed and predicting no change gives 0.44. That supports a large change's direction, and not its size. The other quantities are unchecked. No measured shift was compared for Ga. No measured shift was compared for Pr.", "limits": "There is no silicon channel, gate metal or fixed charge, and the layer was put at the interface by hand. The potentials have no explicit long-range electrostatics. PET-MAD's energies favour large dipoles more than r²SCAN's do, so it probably exaggerates differences between layers. The slab's free faces can set its gap. The melt's height is fixed by an assumed volume for each oxide, which the added thickness mostly repeats.", "note": "This is one small glass. Its step scatters from glass to glass by 0.6 to 1.2 V, depending on the layer, so only the mean of many is a prediction. A state's shares are as our DFT code divides it among the atoms, and another division would give other shares.", "caution": "Some of these results are doubtful; see the notes after them.", "zero_of_the_shifts": "The blank only adds HfO₂ to HfO₂, which should shift nothing, yet its vacuum step lies 0.26 ± 0.05 V from that of the stack with no layer, for an unknown cause. So the zero of these shifts is unsure by about that much, and those from the blank were mostly more negative than the measured ones. This layer's mean shift is negative from the blank and positive from the stack with no layer, so the calculation doesn't show which way it moves a threshold.", "threshold_shift_of_all_cells_V": {"mean": -0.034, "standard_error": 0.068, "cells": 127, "mean_from_the_stack_with_no_layer": 0.227}, "r2SCAN": {"vacuum_step_hafnia_less_silica_eV": -1.475, "slab_gap_eV": 4.224, "highest_filled_state_shares": {"Si": 0.0, "O": 0.96, "Hf": 0.04, "Pr": 0.0, "Ga": 0.0}, "lowest_empty_state_shares": {"Si": 0.02, "O": 0.54, "Hf": 0.09, "Pr": 0.2, "Ga": 0.16}, "threshold_shift_V": -0.033, "largest_force_left_eV_per_angstrom": 0.075, "dopants": {"Ga": {"effective_coordination_number": 4.22, "oxygen_bond_angstrom": 1.869, "share_of_its_oxygens_on_Si": 0.23, "share_of_its_oxygens_on_Hf": 0.77}, "Pr": {"effective_coordination_number": 5.05, "oxygen_bond_angstrom": 2.411, "share_of_its_oxygens_on_Si": 0.27, "share_of_its_oxygens_on_Hf": 0.82}}, "Si_O_Si_bridges": 44, "oxygens_on_one_Si": 8, "O_O_bonds": 0}, "structure_from_the_learned_potentials": {"cell_angstrom": [10.5, 10.5, 29.0], "elements": "Si O O O O O O Si O Si O O Si O Si Si O O O O O O O Si O Si Si Si O Si O O Si O Si O O O Si Si O O O O O O Si Si O O O O O O Si Si O O O O O Si Si O O O O Si O Si O Si O Hf Hf O Hf Hf Hf O O Hf Hf O O Hf Hf O Hf O O O O O O O Hf O Hf Hf O O O Hf O O O O O O Hf O O Hf O O O Hf O O O Hf O O O Hf O Hf O O O O O O O Hf Hf O Hf Hf O O O O Pr Ga O O O O Ga O Pr O Ga O Ga O Ga O O Ga O O", "tags": "00010101010100010110011010101001110000010110100111100011001011001011111012222121222122121121212221111221221122111111122222211221112121211221211111111111111111111111", "positions_angstrom": [[4.192, 7.309, 6.353], [10.113, 2.678, 7.029], [5.676, 0.878, 5.231], [4.142, 4.942, 12.312], [7.445, 2.252, 6.736], [4.398, 7.665, 12.322], [2.158, 2.069, 6.507], [5.364, 8.91, 11.808], [2.629, 6.923, 6.125], [1.634, 2.085, 12.614], [1.363, 6.406, 8.453], [2.501, 6.639, 10.904], [7.486, 5.762, 8.687], [6.693, 7.176, 8.574], [5.198, 10.013, 6.05], [8.386, 0.292, 9.921], [8.448, 8.192, 6.486], [7.62, 5.318, 10.229], [8.719, 7.387, 11.501], [10.499, 6.681, 6.086], [5.989, 3.708, 5.363], [3.507, 3.228, 10.351], [0.367, 7.949, 10.255], [3.377, 1.341, 7.303], [9.446, 10.096, 10.943], [1.363, 6.176, 6.826], [7.472, 1.09, 14.927], [5.959, 2.256, 6.113], [4.954, 0.007, 11.996], [1.162, 3.162, 7.189], [6.44, 9.789, 7.071], [9.018, 4.78, 12.38], [1.138, 6.545, 10.045], [1.371, 0.918, 13.681], [8.837, 1.728, 7.334], [5.156, 6.067, 5.993], [8.263, 9.516, 8.889], [6.666, 4.734, 7.733], [5.213, 7.354, 9.191], [0.138, 4.842, 12.308], [4.788, 8.552, 5.447], [5.564, 2.697, 11.786], [4.844, 6.101, 10.125], [4.737, 2.256, 7.213], [7.186, 0.797, 10.909], [1.644, 3.34, 8.744], [6.424, 5.077, 6.139], [6.114, 1.173, 12.066], [6.599, 1.468, 13.596], [4.228, 4.917, 15.648], [0.676, 3.381, 12.74], [8.926, 6.031, 8.004], [8.643, 1.626, 8.941], [3.774, 10.405, 6.719], [4.106, 3.376, 11.828], [8.059, 5.901, 11.688], [4.245, 7.67, 7.95], [7.83, 5.786, 5.638], [5.358, 8.652, 10.191], [1.404, 4.589, 6.502], [0.073, 8.751, 12.808], [9.872, 8.574, 11.379], [8.938, 6.659, 6.493], [8.978, 0.225, 6.721], [3.188, 2.568, 12.898], [2.813, 1.052, 8.8], [0.414, 5.255, 10.738], [2.333, 2.281, 9.759], [1.538, 1.659, 11.026], [3.958, 6.341, 11.476], [6.88, 6.014, 12.801], [8.029, 9.513, 7.279], [4.31, 1.578, 20.021], [9.53, 1.513, 23.342], [4.282, 9.346, 22.242], [0.783, 7.907, 23.766], [6.031, 1.511, 23.343], [0.796, 2.759, 17.982], [9.53, 6.762, 23.341], [6.434, 9.093, 18.324], [2.532, 8.23, 21.949], [7.78, 9.349, 22.245], [2.531, 6.759, 23.338], [4.238, 4.3, 20.104], [0.778, 5.467, 23.708], [0.781, 4.096, 22.24], [9.561, 5.565, 19.594], [7.776, 5.469, 23.715], [2.412, 0.339, 19.674], [0.787, 1.657, 19.681], [7.782, 2.661, 23.769], [9.121, 6.986, 17.968], [6.031, 2.982, 21.953], [4.159, 9.496, 19.958], [7.782, 7.911, 23.769], [4.28, 7.908, 23.767], [7.779, 4.099, 22.243], [9.775, 4.25, 18.023], [3.9, 6.844, 15.81], [6.002, 0.304, 19.614], [7.854, 9.696, 20.205], [2.531, 2.979, 21.948], [4.279, 2.658, 23.767], [0.61, 7.652, 14.35], [7.776, 0.22, 23.717], [9.519, 0.26, 21.758], [7.252, 2.291, 16.027], [6.699, 8.843, 12.709], [0.783, 2.658, 23.766], [2.526, 0.255, 21.756], [2.498, 5.593, 19.478], [0.792, 6.861, 19.38], [5.962, 3.95, 18.18], [4.236, 2.858, 18.537], [2.676, 1.576, 17.976], [0.669, 9.489, 15.686], [0.74, 9.708, 20.19], [0.781, 9.346, 22.241], [9.53, 8.234, 21.954], [6.026, 0.259, 21.757], [0.778, 0.217, 23.71], [4.281, 4.097, 22.24], [2.527, 5.505, 21.756], [7.43, 1.616, 19.277], [2.206, 9.459, 18.089], [6.031, 6.76, 23.342], [6.025, 5.508, 21.755], [6.073, 5.456, 19.682], [2.539, 4.079, 18.163], [7.586, 6.793, 19.827], [4.281, 0.217, 23.713], [5.823, 6.972, 15.129], [6.032, 8.232, 21.954], [2.725, 6.933, 17.664], [9.518, 5.509, 21.756], [7.949, 3.137, 17.837], [9.534, 0.443, 19.582], [9.53, 2.984, 21.954], [2.531, 1.51, 23.34], [0.605, 8.073, 17.769], [4.28, 5.466, 23.712], [5.198, 0.914, 17.678], [7.894, 4.279, 19.955], [0.796, 4.453, 20.126], [2.714, 0.157, 16.065], [3.868, 8.279, 18.526], [4.372, 8.797, 16.722], [8.765, 7.353, 14.751], [8.965, 0.989, 14.403], [0.923, 1.816, 16.193], [7.104, 7.574, 13.936], [7.87, 4.85, 16.34], [6.183, 4.503, 14.745], [0.687, 5.951, 13.325], [5.87, 9.894, 16.802], [9.471, 1.748, 17.956], [0.066, 0.663, 14.997], [6.941, 10.136, 15.433], [9.005, 6.254, 16.233], [2.592, 7.704, 14.665], [9.55, 9.408, 18.244], [8.035, 8.322, 18.863], [0.35, 6.751, 16.221], [4.503, 6.724, 19.385]]}, "structure_after_r2SCAN": {"cell_angstrom": [10.5, 10.5, 29.0], "elements": "Si O O O O O O Si O Si O O Si O Si Si O O O O O O O Si O Si Si Si O Si O O Si O Si O O O Si Si O O O O O O Si Si O O O O O O Si Si O O O O O Si Si O O O O Si O Si O Si O Hf Hf O Hf Hf Hf O O Hf Hf O O Hf Hf O Hf O O O O O O O Hf O Hf Hf O O O Hf O O O O O O Hf O O Hf O O O Hf O O O Hf O O O Hf O Hf O O O O O O O Hf Hf O Hf Hf O O O O Pr Ga O O O O Ga O Pr O Ga O Ga O Ga O O Ga O O", "tags": "00010101010100010110011010101001110000010110100111100011001011001011111012222121222122121121212221111221221122111111122222211221112121211221211111111111111111111111", "positions_angstrom": [[4.192, 7.309, 6.353], [10.113, 2.678, 7.029], [5.676, 0.878, 5.231], [4.1, 4.971, 12.292], [7.445, 2.252, 6.736], [4.37, 7.688, 12.295], [2.158, 2.069, 6.507], [5.325, 8.93, 11.774], [2.629, 6.923, 6.125], [1.631, 2.057, 12.566], [1.363, 6.406, 8.453], [2.456, 6.68, 10.903], [7.486, 5.762, 8.687], [6.693, 7.176, 8.574], [5.198, 10.013, 6.05], [8.355, 0.299, 9.907], [8.448, 8.192, 6.486], [7.611, 5.292, 10.215], [8.666, 7.389, 11.48], [10.499, 6.681, 6.086], [5.989, 3.708, 5.363], [3.504, 3.242, 10.325], [0.295, 7.932, 10.209], [3.377, 1.341, 7.303], [9.392, 10.109, 10.95], [1.363, 6.176, 6.826], [7.513, 1.059, 14.771], [5.959, 2.256, 6.113], [4.878, 0.024, 11.949], [1.162, 3.162, 7.189], [6.44, 9.789, 7.071], [8.996, 4.766, 12.349], [1.102, 6.544, 10.033], [1.431, 0.83, 13.578], [8.837, 1.728, 7.334], [5.156, 6.067, 5.993], [8.263, 9.516, 8.889], [6.666, 4.734, 7.733], [5.213, 7.354, 9.191], [0.115, 4.787, 12.264], [4.788, 8.552, 5.447], [5.541, 2.735, 11.779], [4.811, 6.112, 10.119], [4.737, 2.256, 7.213], [7.113, 0.801, 10.84], [1.644, 3.34, 8.744], [6.424, 5.077, 6.139], [6.05, 1.181, 11.994], [6.531, 1.415, 13.523], [4.183, 4.852, 15.464], [0.62, 3.312, 12.699], [8.926, 6.031, 8.004], [8.643, 1.626, 8.941], [3.774, 10.405, 6.719], [4.079, 3.41, 11.803], [8.041, 5.891, 11.663], [4.245, 7.67, 7.95], [7.83, 5.786, 5.638], [5.35, 8.666, 10.166], [1.404, 4.589, 6.502], [0.049, 8.752, 12.745], [9.819, 8.575, 11.337], [8.938, 6.659, 6.493], [8.978, 0.225, 6.721], [3.159, 2.596, 12.86], [2.813, 1.052, 8.8], [0.406, 5.226, 10.704], [2.337, 2.282, 9.742], [1.54, 1.641, 10.986], [3.915, 6.37, 11.458], [6.841, 5.996, 12.748], [8.029, 9.513, 7.279], [4.3, 1.528, 19.749], [9.505, 1.439, 23.062], [4.257, 9.272, 21.961], [0.758, 7.833, 23.485], [6.006, 1.437, 23.062], [0.794, 2.722, 17.733], [9.505, 6.688, 23.061], [6.346, 9.015, 18.08], [2.507, 8.155, 21.668], [7.755, 9.275, 21.964], [2.506, 6.685, 23.058], [4.217, 4.243, 19.83], [0.752, 5.392, 23.428], [0.756, 4.021, 21.959], [9.566, 5.525, 19.336], [7.751, 5.395, 23.434], [2.384, 0.288, 19.403], [0.758, 1.578, 19.412], [7.757, 2.587, 23.488], [9.107, 6.975, 17.783], [6.006, 2.907, 21.673], [4.138, 9.441, 19.706], [7.757, 7.836, 23.489], [4.255, 7.833, 23.487], [7.754, 4.025, 21.962], [9.796, 4.246, 17.744], [3.874, 6.774, 15.621], [5.971, 0.261, 19.349], [7.814, 9.618, 19.936], [2.506, 2.905, 21.667], [4.254, 2.584, 23.487], [0.617, 7.613, 14.241], [7.751, 0.146, 23.437], [9.494, 0.186, 21.477], [7.261, 2.277, 15.83], [6.651, 8.87, 12.681], [0.758, 2.583, 23.486], [2.501, 0.181, 21.476], [2.486, 5.542, 19.212], [0.792, 6.802, 19.143], [5.943, 3.874, 17.914], [4.213, 2.812, 18.26], [2.665, 1.53, 17.721], [0.65, 9.444, 15.548], [0.711, 9.604, 19.877], [0.756, 9.271, 21.96], [9.504, 8.159, 21.673], [6.001, 0.184, 21.477], [0.752, 0.142, 23.43], [4.256, 4.022, 21.96], [2.502, 5.431, 21.475], [7.45, 1.527, 19.052], [2.227, 9.415, 17.84], [6.006, 6.685, 23.061], [6.0, 5.434, 21.475], [6.051, 5.391, 19.409], [2.519, 4.038, 17.899], [7.544, 6.723, 19.582], [4.256, 0.142, 23.432], [5.836, 6.922, 15.063], [6.007, 8.158, 21.673], [2.764, 6.888, 17.448], [9.493, 5.435, 21.476], [7.959, 3.131, 17.627], [9.469, 0.42, 19.306], [9.505, 2.909, 21.673], [2.506, 1.436, 23.06], [0.569, 8.13, 17.614], [4.255, 5.391, 23.431], [5.185, 0.882, 17.395], [7.896, 4.206, 19.658], [0.782, 4.379, 19.853], [2.712, 0.111, 15.824], [3.92, 8.243, 18.263], [4.338, 8.808, 16.43], [8.767, 7.323, 14.619], [8.983, 1.017, 14.169], [0.906, 1.776, 15.972], [7.094, 7.573, 13.868], [7.858, 4.836, 16.183], [6.199, 4.475, 14.613], [0.683, 5.883, 13.273], [5.861, 9.855, 16.543], [9.452, 1.739, 17.703], [0.043, 0.593, 14.824], [7.104, 10.081, 15.316], [9.036, 6.2, 16.072], [2.59, 7.672, 14.476], [9.466, 9.405, 17.966], [7.962, 8.262, 18.609], [0.363, 6.74, 16.098], [4.537, 6.684, 19.128]]}, "notes_on_the_results": {"known_limit": "Where our DFT code holds a lanthanide's 4f shell in the core, it uses pslibrary's PAW files with an added f projector. That projector was set by agreement with VASP, so a repeat in VASP isn't wholly independent. "}, "run_times": ["melt and quench of 2 cells with the learned potential PET-MAD, 64 runs (164 atoms): 2,189 to 5,315 s each on 4 vCPUs (AMD EPYC, Intel Xeon).", "r²SCAN relaxation in our DFT code, 127 runs (164 atoms): 112 to 1,288 s each on 16 vCPUs (AMD EPYC, Intel Xeon).", "HSE06 single point in our DFT code, 4 runs (164 atoms): 423 to 804 s each on 16 vCPUs (AMD EPYC, Intel Xeon).", "r²SCAN relaxation in our DFT code (164 atoms): 599 s on 16 vCPUs (AMD EPYC)."]}